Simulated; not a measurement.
{"formula": "Ti3S4", "space_group": "C2/m", "property": "orbital make-up of the electronic states", "method": {"name": "r²SCAN, with Löwdin's projections of the states", "program": "our DFT code", "known_error": "In our tests on 61 crystals, our DFT code and VASP agreed within 0.05 eV on a centre and 1 point on a share nine times in ten, but another choice of orbitals often changes a share by 10 to 60% of itself, and typically moves a centre by 0.1 eV, or by 0.3 for an early metal's d and 0.7 for a metal's p."}, "notes": ["Our DFT code projects the states on free atoms' orbitals, made orthogonal by Löwdin's method, and our own script averages over energy, so counts and shares are approximate.", "A shell's centre is the mean energy of the middle 80% of its filled states, over all its element's atoms, and its marks are the means around their 10% and 90% points. Its count includes its share of the bonds, so a formally empty shell has one too.", "Energies are from the Fermi level, and states are counted down to −17 eV. A shell may have gaps between its marks, so its centre is a mean and needn't be a level. Weight in a distant band can pull a mark far out, and the centre too.", "Densities of states are of both spins, and are converged to about 5%, except beside narrow peaks and in dips. Those at the Fermi level are averaged over about 0.1 eV, so beside a steep edge they take in its tail.", "The rest of the states lies in shells that aren't named, such as most elements' outer s, or in no orbital, as between the atoms. Most metals' empty p shells aren't projected on, so their neighbours' counts and shares take in part of that weight.", "The remaining notes are on the crystal's structure and ground state.", "Without a U, r²SCAN can turn an insulating sulfide or selenide with moments into a metal, as r²SCAN did GaV₄S₈ in our tests, though most such metals had no gap in HSE06 either.", "r²SCAN can give a metal moments that are too large, or that the real one lacks, and can choose the wrong order."], "caution": "The crystal's structure or ground state is in some doubt; see the notes after the results.", "values": {"filled_shells": {"Ti 3d": {"electrons_per_atom": 2.8, "centre_eV": -2.81, "lower_mark_eV": null, "upper_mark_eV": -0.2}, "S 3p": {"electrons_per_atom": 4.6, "centre_eV": -4.48, "lower_mark_eV": -6.2, "upper_mark_eV": -2.9}}, "states_at_the_fermi_level_per_eV_per_atom": 0.54, "mean_states_per_eV_per_atom_in_ranges_from_the_fermi_level": {"−1.5 to 0 eV": 0.38, "−0.3 to 0 eV": 0.78, "0 to 0.3 eV": 0.6, "0 to 1.5 eV": 0.89}, "shares_at_the_fermi_level_percent": {"Ti 3d": 88, "S 3p": 8, "the rest": 5}, "states_at_the_fermi_level_per_eV_per_atom_of_its_element": {"Ti 3d": 1.11, "S 3p": 0.072}}, "structure": {"cell": {"a": 13.25, "b": 3.378, "c": 6.015, "beta": 116.56}, "sites": [["Ti", "2a", 0, 0, 0], ["Ti", "4i", 0.2548, 0, 0.2778], ["S", "4i", 0.1208, 0, 0.4502], ["S", "4i", 0.3691, 0, 0.0335]], "relaxed_in": "r²SCAN", "starting_structure": "a calculated one from the Alexandria database"}, "ground_state": {"method": "r²SCAN", "program": "our DFT code", "energy_above_hull_meV_per_atom": 35, "magnetic_order": "ferromagnetic", "kind_of_order_is_decided_in_this_method": false}, "notes_on_the_results": {"notes": ["Part of Ti 3d lies far down, among the s bands, which pull its lower mark down to −7.9 eV, so that isn't given as a value.", "Within 1.5 eV of the Fermi level the density of states, per eV and atom and averaged over about 0.1 eV, is highest (1.29) at +1.45 eV. Within 1.5 eV of the Fermi level it is lowest (0.004) at the lower end of that range.", "The remaining notes are on the crystal's structure and ground state.", "The crystal lies 35 meV per atom above another structure of this formula, one built by analogy with a form of Ti₃Se₄, in space group P6_3/m.", "The magnetic order is undecided, since the lowest states are too close to rank with confidence."]}, "run_times": {"this_property": ["Our DFT code, r²SCAN single point with density of states (7 atoms, 847 k-points, 4,800-point k-mesh for the density of states, spin-polarised): 77 s on 16 vCPUs (AMD EPYC)."]}}